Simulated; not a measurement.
{"formula": "Y4P3Te", "space_group": "P6_3/mmc", "property": "plasma frequency and Fermi velocity", "method": {"name": "r²SCAN", "program": "The DFT code and BoltzTraP2 26.3.1", "known_error": "In our tests on 28 metals, its plasma frequencies missed the measured ones by 13% in the median and were mostly too high, most of all in the magnets Fe and FeSn, at 1.7 and 2.6 times the measured."}, "notes": ["BoltzTraP2 interpolated the bands from 768 irreducible k-points. The sums over the Fermi surface are at 300 K, without spin–orbit coupling. The plasma frequency is Drude's, unscreened. All electrons are taken to have one mean free path λ, which isn't calculated. Correlations that make electrons heavier are left out."], "values": {"plasma_frequency_eV": 2.75, "rms_fermi_velocity_1e5_m_per_s": 6.19, "resistivity_times_mean_free_path_1e-16_ohm_m2": 41.0, "lowest_plasma_frequency_eV": 0.5, "highest_plasma_frequency_eV": 3.36, "resistivity_times_mean_free_path_along_best_axis_1e-16_ohm_m2": 27.9, "resistivity_times_mean_free_path_along_worst_axis_1e-16_ohm_m2": 669}, "structure": {"cell": {"a": 4.08, "c": 27.097}, "sites": [["Y", "4e", 0, 0, 0.1729], ["Y", "4f", "1/3", "2/3", 0.0576], ["P", "2a", 0, 0, 0], ["P", "4f", "1/3", "2/3", 0.6197], ["Te", "2c", "1/3", "2/3", 0.25]], "relaxed_in": "r²SCAN", "starting_structure": "a calculated one from the Alexandria database"}, "ground_state": {"method": "r²SCAN", "program": "dft", "energy_above_hull_meV_per_atom": 0, "magnetic_order": "none"}, "notes_on_the_results": {"notes": ["The plasma frequency is 3.36 eV in the ab plane and 0.50 along c, with a root mean square of 2.75. On their own k-mesh, these sums have 0.18 states per eV and atom at the Fermi level.", "The resistivity times λ is 27.9 × 10⁻¹⁶ Ω m² in the ab plane and 669 along c, with a harmonic mean of 41.0."]}, "run_times": {"this_property": ["r²SCAN single point with band energies, 9 runs (16 atoms, 200 k-points): from 13 s (bands at 38 k-points) to 47 s (bands at 768 k-points) on 16 vCPUs (AMD EPYC), summing to 3.9 min.", "BoltzTraP2, band interpolation and Boltzmann transport, 5 runs (16 atoms, 4 bands): from 3 s (38 irreducible k-points) to 8 s (768 irreducible k-points) on 4 vCPUs (AMD EPYC), summing to 22 s.", "Together these used 64 vCPU-minutes."]}}